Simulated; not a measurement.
{"step": "Al(CH3CH(CH2)CH3)2(dmap)* → Al(CH3CH(CH2)CH3)2* + dmap*", "abbreviations": {"CH3CH(CH2)CH3": "isobutyl, C4H9", "dmap": "1-dimethylamino-2-propoxide, C5H12NO"}, "face": "θ-CuAl₂(101)", "about": "Part of a network of reactions for the thermal atomic layer deposition of CuAl2 on itself. The slab was cut from the crystal at rev-vdW-DF2's lattice (a = 6.044, c = 4.870 Å), and is 6.3 Å thick, with its lowest 42% of atoms held and Al and Cu outermost. In rev-vdW-DF2 its surface energy is 20% above that of the lowest face that was tried, (001), at chemical potentials midway between those of the film's equilibria with its two neighbouring solids. In rev-vdW-DF2's tests of this slab with Cl, CO and an adatom, a finer k-mesh than the energies' moved an energy of adsorption by up to 0.03 eV (2.5%), a wider cell (where the site was the same) by 0.01 eV (1.1%), and more held layers by 0.11 eV (10.4%), where the percentages are of those energies' mean size. By rev-vdW-DF2's static energies this ending would take up more Al even at the film's Al-poor limit, so a lone fragment here binds to a face that would probably be partly covered. The film is taken to be this form of the crystal, though it may grow in another, or be amorphous.", "method": "Plane-wave PAW DFT in our DFT code. rev-vdW-DF2 made the structures and vibrations, from starts that learned potentials proposed, and r²SCAN+rVV10, optB88-vdW and RPBE are single points on those structures. optB88-vdW is close kin to rev-vdW-DF2, so their agreement shows little, and RPBE has no dispersion, so it binds large fragments too weakly. A star marks what is adsorbed. Each fragment is alone in its cell on a clean face, where a film that grows is crowded and rough. Energies are electronic, with no zero-point energy unless they say so. The slab is Al64Cu32, with its lowest 40 atoms held, in a cell of 1.88 nm² by 25 Å, with a dipole correction. Its k-mesh is 2×2 shifted for structures and 2×2 shifted for energies, which are extrapolated from a Gaussian smearing of 0.2 eV. Each energy had a search for lower electronic states. rev-vdW-DF2's also tested for a magnet, and the other methods have spin only where it found one. Wavenumbers are with the slab held still, so by the reduced mass the stretch of a bond to one of its atoms is too low, by up to about half where that atom is much the lighter. Reactants and products are each at their lowest found, and apart, from runs that aren't among those timed here. Free molecules and solids were relaxed in rev-vdW-DF2 too, in cells and meshes of their own, and each method has one cutoff for them and the slab. Atoms count as bonded within 1.22 times the sum of their covalent radii plus 0.1 Å, and hollows of different stacking aren't told apart.", "search": "The learned potential PET-MAD began 32 scans, and refined the lowest, which it also tried at 24 other places. Another learned potential climbed from 32 copies of the lowest tops. DFT tried 2 of the lowest paths, and a lower one may exist. Moves between sites and conformers are taken to be faster than the step. One calculator jumped between all these structures, which is the likely cause of any warning on its trajectory's energy.", "known_errors": ["Against 15 barriers of small molecules on Ru, Rh, Ir and NiAl, derived from measurements (three are those of functionals that match molecular beams, one of them RPBE), the mean absolute error was 0.41 eV (46% of the mean size) in rev-vdW-DF2, 0.50 (55%) in r²SCAN+rVV10, 0.35 (39%) in optB88-vdW and 0.16 (18%) in RPBE. On average rev-vdW-DF2 put the 7 from the gas 0.56 eV (77%) too low, the 5 splittings on the surface 0.29 eV (31%) too low and the 3 recombinations 0.28 eV (22%) too high. In rev-vdW-DF2, 29 differences between them of over 0.2 eV (0.87 on average) were 58% off, and 86% had the right sign. So rev-vdW-DF2 missed our pass mark (0.2 eV and 25%, with differences under 50% off and 85% right in sign). RPBE met it. Trends between faces are barely tested. No measured case had a halogen, a precursor or a large ligand, or was on Mo or a silicide.", "In all 26 whole reactions that were checked against tabulated enthalpies (of metal halides, carbonyls and RuO₄), all four methods put the way from the gaseous precursor to the film too far uphill, by a mean 1.6 to 1.9 eV a molecule (47% to 57% of the mean size). Their spread doesn't show this error, and how it's shared among the steps is unknown.", "A random 162 steps were searched again on PET-MAD alone, about three times as hard and from another seed. In rev-vdW-DF2 its top was over 0.1 eV lower (about 14% of a typical barrier) in 24, and that much higher in 11. Only 10 of the lower ones were converged saddles that lead to the products, and those were at most 0.5 eV lower.", "As a test of the program alone, VASP made r²SCAN+rVV10 single points on the same structures for 1099 steps of smaller fragments without spin. Its barriers differed from our DFT code's by a mean 0.004 eV (0.6% of their mean size), and by at most 0.03."], "outcome": "The top is a saddle that was converged on DFT's forces, with a negative curvature along its mode. DFT relaxations from its two sides gave the structures before and after it. Those could stop at 0.05 eV/Å, so either may be a shelf and no true minimum. It's the highest point of a path of several stages, not all of which DFT followed.", "top_above_the_reactants_eV": {"r²SCAN+rVV10": 1.35, "optB88-vdW": 1.13, "RPBE": 1.13}, "top_above_the_free_molecule_eV": {"r²SCAN+rVV10": -0.55, "optB88-vdW": -0.79, "RPBE": 1.2, "signs": "differ, but only by RPBE's"}, "reaction_energy_eV": {"rev-vdW-DF2": 0.05, "r²SCAN+rVV10": 0.12, "optB88-vdW": 0.1, "RPBE": 0.12, "range": "0.07 eV, of values near zero (0.07 eV without RPBE)", "signs": "agree"}, "rates": {"about": "By transition-state theory, at kT/h over the highest in free energy of the top and the two sides, with no tunnelling, diffusion or count of equivalent paths. Where two fragments meet, a constant is per site, and is to be multiplied by both coverages. The adsorbate's atoms vibrate harmonically on a rigid slab, with imaginary modes and those under 50 cm⁻¹ raised to that, which understates the entropy of what is loosely bound.", "°C": [200, 300, 400], "forward": {"rev-vdW-DF2_zero_point_change_to_the_top_eV": -0.08, "rev-vdW-DF2_prefactor_over_the_top_at_300_°C_per_s": "1.4e+13", "log10_rate_constant_per_s": {"rev-vdW-DF2": [2.2, 4.2, 5.5], "r²SCAN+rVV10": [-0.4, 2.0, 3.7], "optB88-vdW": [1.9, 4.0, 5.4], "RPBE": [1.9, 3.9, 5.3], "range": [2.6, 2.2, 1.8], "range_without_RPBE": [2.6, 2.2, 1.8]}}, "backward": {"rev-vdW-DF2_zero_point_change_to_the_top_eV": -0.02, "rev-vdW-DF2_prefactor_over_the_top_at_300_°C_per_s": "2.4e+12", "log10_rate_constant_per_s": {"rev-vdW-DF2": [1.3, 3.3, 4.7], "r²SCAN+rVV10": [-0.5, 1.7, 3.3], "optB88-vdW": [1.7, 3.6, 4.9], "RPBE": [1.9, 3.7, 5.0], "range": [2.4, 2.0, 1.7], "range_without_RPBE": [2.2, 1.9, 1.6]}}, "from_the_gas": {"about": "Of an ideal gas that is trapped at every collision, and then either leaves or takes this step, on 15 sites a nm².", "collisions_per_site_and_s_at_10_Pa": [5200.0, 4700.0, 4300.0], "log10_chance_per_collision": {"rev-vdW-DF2": [-0.2, -0.8, -1.4], "r²SCAN+rVV10": [-0.4, -1.6], "optB88-vdW": [0.0, 0.0, -0.2], "RPBE": [-18.8, -16.4, -14.8], "range_without_RPBE": [0.4, 1.4]}}}, "in_rev-vdW-DF2": {"apart": {"Al(CH3CH(CH2)CH3)2(dmap)*": "O to 1 Al", "Al(CH3CH(CH2)CH3)2*": "Al to 1 Al and 1 Cu", "dmap*": "O to 2 Al; N to 1 Al"}, "along_the_path": {"before": {"eV_against_the_top_on_the_structures_mesh": -0.56, "parting_Al1–N38_Å": 2.2, "bonded": "Al to 1 Al and 1 Cu; O to 2 Al"}, "top": {"eV_against_the_top_on_the_structures_mesh": 0.0, "parting_Al1–N38_Å": 4.17, "bonded": "Al to 1 Al and 1 Cu; O to 2 Al"}, "after": {"eV_against_the_top_on_the_structures_mesh": -0.57, "parting_Al1–N38_Å": 5.78, "bonded": "Al to 1 Al and 1 Cu; O to 2 Al; N to 1 Al"}}, "at_the_top": {"bonds_to_the_slab_Å": {"Al1–Al(s)": [2.64], "Al1–Cu(s)": [2.89], "O34–Al(s)": [1.87, 1.95]}, "own_bonds_Å": {"Al1–C2": 2.0, "C2–C5": 1.53, "C5–C7": 1.53, "C5–C11": 1.53, "Al1–C15": 2.01, "C15–C18": 1.53, "C18–C20": 1.53, "C18–C24": 1.53, "C28–C32": 1.52, "C32–O34": 1.46, "C32–C35": 1.53, "C35–N38": 1.46, "N38–C39": 1.47, "N38–C43": 1.47}, "bader_charge_e": -0.81, "bader_charges_e": {"Al1": 1.69, "C2": -0.66, "C5": 0.08, "C7": 0.01, "C11": 0.02, "C15": -0.66, "C18": 0.08, "C20": 0.02, "C24": 0.02, "C28": 0.02, "C32": 0.43, "O34": -1.44, "C35": 0.33, "N38": -0.97, "C39": 0.32, "C43": 0.32}, "work_function_eV": {"clean": 4.58, "with_it": 3.95}, "d_band_centre_of_the_bonded_atoms_when_clean_eV": -3.3, "largest_move_of_a_slab_atom_Å": 0.95, "wavenumbers_cm-1": "40i 26 39 50 56 59 60 62 66 82 85 88 117 122 137 147 169 178 191 201 215 243 245 248 265 269 274 301 312 333 338 345 374 376 393 407 415 432 458 464 569 600 617 658 669 774 801 810 835 892 893 893 913 927 935 938 940 977 996 999 1018 1031 1032 1041 1066 1076 1123 1134 1137 1143 1147 1154 1178 1183 1184 1245 1272 1274 1288 1289 1299 1323 1330 1342 1343 1351 1359 1361 1370 1374 1382 1389 1407 1423 1426 1427 1429 1430 1434 1435 1439 1444 1446 1447 1449 1451 1454 1462 2756 2817 2831 2843 2851 2851 2870 2875 2910 2915 2916 2916 2919 2923 2938 2943 2964 2968 2975 2978 2979 2986 2988 2990 2997 3004 3005 3010 3032 3068", "structure_Å": "Al1 0.00 0.00 1.65; C2 0.04 1.50 2.98; H3 0.03 1.00 3.97; H4 1.06 1.91 2.85; C5 -0.97 2.65 3.00; H6 -1.11 3.01 1.96; C7 -2.33 2.19 3.52; H8 -3.07 3.01 3.49; H9 -2.24 1.85 4.57; H10 -2.74 1.35 2.93; C11 -0.46 3.85 3.81; H12 -0.28 3.56 4.86; H13 0.49 4.22 3.40; H14 -1.18 4.68 3.80; C15 0.39 -1.83 2.37; H16 0.81 -2.45 1.56; H17 1.22 -1.66 3.09; C18 -0.71 -2.62 3.10; H19 -1.50 -2.86 2.35; C20 -0.19 -3.97 3.61; H21 0.28 -4.55 2.80; H22 -0.99 -4.57 4.05; H23 0.58 -3.81 4.39; C24 -1.37 -1.82 4.21; H25 -0.62 -1.49 4.95; H26 -1.87 -0.92 3.82; H27 -2.13 -2.41 4.74; C28 3.97 -3.47 3.27; H29 4.03 -4.47 2.83; H30 4.34 -3.52 4.31; H31 2.91 -3.17 3.27; C32 4.82 -2.50 2.46; H33 5.82 -2.95 2.32; O34 4.25 -2.40 1.11; C35 5.08 -1.11 3.02; H36 5.82 -0.64 2.34; H37 5.57 -1.21 4.01; N38 3.91 -0.23 3.09; C39 4.31 1.18 3.01; H40 4.89 1.37 2.10; H41 3.41 1.82 2.98; H42 4.93 1.48 3.88; C43 3.15 -0.42 4.33; H44 2.27 0.23 4.32; H45 3.77 -0.15 5.21; H46 2.83 -1.46 4.44; Al(s) -0.01 -0.38 -0.96; Cu(s) 1.97 0.98 -0.23; Al(s) 4.95 -3.42 -0.38; Al(s) 3.32 -1.06 0.19"}}, "notes": ["Whatever has over nine atoms other than H is in a wider cell than the rest. Each energy is taken against its own cell's clean slab.", "No barrier was sought between the gas and its adsorbed state."], "notes_on_the_results": {"doubts": ["The top moves an atom of the slab by 0.95 Å, so it doesn't simply lie on the face as that was cut."]}, "run_times": ["a search for a fragment's poses with the learned potential PET-MAD (142 atoms): 1,467 s on 16 vCPUs (AMD EPYC).", "a search for a step's saddles with the learned potential PET-MAD (142 atoms): 4,756 s on 16 vCPUs (AMD EPYC).", "rev-vdW-DF2 search for a saddle and its ends in our DFT code, with the learned potential PET-MAD choosing the steps, 2 runs (142 atoms): 710 to 10,947 s each on 16 vCPUs (AMD EPYC, Intel Xeon).", "rev-vdW-DF2 relaxation of a slab in our DFT code (96 atoms): 142 s on 16 vCPUs (Intel Xeon).", "rev-vdW-DF2 single point on a slab in our DFT code, with a search for lower electronic states, 3 runs (96 to 142 atoms): 40 to 200 s each on 16 vCPUs (AMD EPYC, Intel Xeon).", "r²SCAN+rVV10 single point on a slab in our DFT code, with a search for lower electronic states, 2 runs (96 to 142 atoms): 136 to 144 s each on 16 vCPUs (AMD EPYC, Intel Xeon).", "optB88-vdW single point on a slab in our DFT code, with a search for lower electronic states, 2 runs (96 to 142 atoms): 31 to 64 s each on 16 vCPUs (AMD EPYC).", "RPBE single point on a slab in our DFT code, with a search for lower electronic states, 2 runs (96 to 142 atoms): 27 to 35 s each on 16 vCPUs (AMD EPYC).", "searches for saddles and their ends with a learned potential, and not DFT (142 atoms): 34 s on one shared H100.", "rev-vdW-DF2 force constants of an adsorbate by finite differences in our DFT code, 8 runs (142 atoms): 740 to 1,856 s each on 16 vCPUs (AMD EPYC, Intel Xeon)."]}